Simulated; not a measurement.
{"material": "amorphous Ta₅₈Ga₄₂ oxide", "nominal_atomic_percent": {"Ga": 13.64, "O": 67.53, "Ta": 18.83}, "how_its_cells_were_made": "The learned potential PET-MAD-S 1.6 cooled 6 melts of about 98 atoms (starting temperature 4000 to 4300 K) at 88 to 95 K/ps, with its pressure corrected to DFT's, to 45% of their starting temperature, and then to 300 K in a few ps. VASP, in r²SCAN+rVV10 without spin, then relaxed each glass's atoms and volume at 0 K. Springs kept the hot anions from pairing. So fast a quench leaves more disorder than a real glass has, and the composition may really crystallise or unmix.", "cell": "Number 1 of 6. One cell's values scatter about the glass's.", "atoms_in_the_cell": {"Ga": 13, "O": 67, "Ta": 19}, "structure": {"method": "A learned potential's quench, last relaxed in r²SCAN+rVV10 by our DFT code.", "cubic_cell_side_angstrom": 10.89, "positions_angstrom": {"Ga": [[10.21, 3.3, 3.49], [1.94, 3.36, 5.42], [8.65, 4.13, 0.73], [10.54, 10.86, 7.36], [7.83, 9.7, 2.03], [10.68, 6.35, 0.75], [0.09, 5.27, 7.05], [8.79, 1.96, 8.92], [5.86, 1.44, 6.57], [5.19, 4.34, 1.6], [7.71, 8.16, 4.93], [9.76, 1.28, 0.8], [4.6, 7.22, 3.6]], "O": [[2.91, 6.46, 3.12], [1.27, 7.68, 5.21], [6.58, 0.13, 3.32], [9.12, 5.62, 6.95], [7.37, 2.35, 4.94], [2.16, 0.43, 8.9], [10.54, 1.47, 8.37], [1.61, 2.59, 10.6], [4.31, 6.56, 5.31], [8.77, 0.63, 2.31], [4.02, 0.49, 2.61], [4.55, 0.75, 7.68], [9.26, 5.69, 1.73], [5.93, 8.44, 4.5], [1.99, 2.26, 3.91], [4.08, 8.95, 10.23], [4.53, 8.88, 2.66], [6.97, 4.81, 1.06], [3.36, 3.49, 2.01], [0.66, 9.33, 7.75], [4.58, 4.47, 10.76], [0.24, 6.81, 8.05], [6.24, 10.5, 5.98], [1.18, 5.19, 0.53], [6.27, 10.15, 8.95], [6.66, 1.88, 1.15], [8.3, 0.6, 10.27], [8.58, 9.43, 3.86], [3.33, 9.74, 4.92], [5.58, 3.07, 3.04], [8.21, 6.63, 4.08], [9.49, 4.01, 5.08], [2.29, 9.49, 1.19], [8.5, 3.57, 8.0], [8.64, 7.47, 9.08], [9.18, 10.53, 6.1], [7.65, 1.13, 7.55], [0.35, 10.01, 3.13], [10.15, 1.66, 4.35], [4.32, 5.25, 7.74], [5.57, 5.85, 2.77], [1.8, 2.14, 6.71], [6.78, 5.19, 5.66], [7.14, 7.92, 1.82], [6.11, 2.37, 9.52], [1.19, 5.06, 5.56], [0.03, 2.53, 1.84], [3.39, 3.02, 8.73], [9.3, 2.75, 10.64], [4.72, 1.25, 4.96], [9.23, 9.84, 8.52], [3.21, 9.1, 7.52], [0.25, 7.92, 10.64], [0.42, 7.32, 2.36], [0.73, 10.59, 5.64], [6.63, 5.21, 8.99], [0.17, 0.08, 0.39], [5.86, 3.27, 6.96], [4.35, 0.5, 10.63], [8.55, 3.31, 2.57], [6.28, 10.16, 0.91], [9.36, 9.08, 1.21], [0.68, 4.04, 8.25], [9.47, 5.27, 10.21], [3.75, 3.77, 5.04], [0.7, 4.59, 3.11], [7.66, 8.32, 6.72]], "Ta": [[4.11, 9.81, 0.97], [7.24, 1.93, 2.97], [5.02, 3.89, 9.08], [8.39, 5.62, 8.73], [7.97, 3.79, 6.11], [1.97, 9.19, 6.09], [1.55, 3.55, 1.25], [4.89, 4.97, 6.03], [7.53, 10.02, 7.52], [1.25, 6.34, 3.76], [5.11, 10.19, 4.28], [1.57, 2.42, 8.57], [0.32, 9.4, 1.34], [9.99, 10.75, 4.35], [6.44, 0.71, 10.51], [10.39, 8.23, 8.91], [3.77, 10.45, 8.81], [3.82, 2.14, 3.5], [7.5, 6.28, 2.4]]}}, "density": {"method": "The volume that VASP's r²SCAN+rVV10 gave after the learned potential's quench.", "known_error": "It was 4% from the measured density (root mean square) in 45 oxide glasses and dense films.", "g_per_cm3": 6.96}, "thermal_conductivity": {"method": "Calculated by the harmonic theory of Allen and Feldman, in r²SCAN+rVV10 without spin, by our plane-wave PAW DFT code. That relaxed the cell's atoms again at its volume, to 0.003 eV/Å, and found its force constants by perturbation theory, at 500 eV and Γ. They were interpolated to 4×4×4 wavevectors, with the long-ranged forces of the Born charges. A mode's diffusivity sums its couplings to the others by the heat flux, and we gave that sum's delta function a Gaussian's standard deviation of 1.1 meV, which is four spacings of the lower half of the modes. The modes have Bose–Einstein statistics, and the structure is frozen at every temperature. Anharmonicity, the long free paths of sound waves, any electrons' heat and a film's interfaces are left out.", "known_error": "It usually reads low, and it failed its check on films. For about 55 bulk oxide glasses at room temperature, it gave a median 0.8 of the measured value, and 0.65 to 1.1 for eight in ten. About a quarter of those were measured as diffusivities, which we multiplied by our own heat capacities. For 19 oxide and nitride films the median was 0.8 too, but that range was 0.5 to 1.6, and it predicted the changes between one laboratory's films no better than assuming none. In–Zn and In–Ga–Zn oxides read 0.45 to 0.75, and no oxide of Hf or Zr could be checked. Other temperatures are nearly unchecked, and the cold values can be much lower still, as Si₃N₄'s was at 100 K.", "at_300_k_w_per_m_k": 0.687, "along_x_y_and_z_at_300_k_w_per_m_k": [0.683, 0.617, 0.761], "by_temperature_w_per_m_k": {"100 K": 0.352, "150 K": 0.479, "200 K": 0.57, "250 K": 0.637, "300 K": 0.687, "400 K": 0.752, "500 K": 0.79, "600 K": 0.813}}, "dielectric_response": {"method": "Perturbation theory in r²SCAN+rVV10 by our DFT code, on a shifted 2×2×2 mesh, with the ions' part from the harmonic modes at Γ. One soft mode can dominate that part in a cell.", "known_error": "These weren't themselves checked against measurements. In 356 oxide cells both constants were a median 2% above those of a method in VASP, whose static constant erred by about 25% against measured oxides. That one was 1.6 to 1.8 times too high for five of nine films with much La or Zr, and only 0.4 to 0.6 of the four highest measured constants, those of Nb₂O₅, SrTa₂O₆, LaLuO₃ and a bismuth borate.", "electronic_dielectric_constant": 4.02, "static_dielectric_constant": 18.9, "mean_born_charges_e": {"Ga": 3.32, "O": -2.28, "Ta": 5.79}}, "run_times": ["r²SCAN+rVV10 relaxation, perturbation theory with a field and Allen–Feldman sums in our DFT code (99 atoms): 544 s on 16 vCPUs (AMD EPYC)."]}